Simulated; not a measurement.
{"material": "amorphous Ti₅₄Nb₄₀Hf₆ oxide", "nominal_atomic_percent": {"Hf": 1.88, "Nb": 12.5, "O": 68.75, "Ti": 16.88}, "how_its_cells_were_made": "The learned potential PET-MAD-S 1.6 cooled 6 melts of about 99 atoms (starting temperature 3300 to 4100 K) at 72 to 89 K/ps, with its pressure corrected to DFT's, to 45% of their starting temperature, and then to 300 K in a few ps. VASP, in r²SCAN+rVV10 without spin, then relaxed each glass's atoms and volume at 0 K. Springs kept the hot anions from pairing. So fast a quench leaves more disorder than a real glass has, and the composition may really crystallise or unmix.", "cell": "Number 6 of 6. One cell's values scatter about the glass's.", "atoms_in_the_cell": {"Hf": 2, "Nb": 12, "O": 68, "Ti": 17}, "structure": {"method": "A learned potential's quench, last relaxed in r²SCAN+rVV10 by our DFT code.", "cubic_cell_side_angstrom": 10.709, "positions_angstrom": {"Hf": [[5.87, 1.28, 0.32], [9.94, 7.03, 8.43]], "Nb": [[7.45, 1.57, 3.41], [0.94, 8.75, 2.18], [0.77, 2.13, 2.45], [1.06, 10.06, 9.5], [3.27, 9.99, 5.47], [3.06, 1.35, 8.33], [9.06, 0.32, 0.73], [6.72, 8.6, 0.34], [10.27, 0.25, 4.41], [0.57, 8.24, 5.34], [9.8, 3.98, 7.11], [8.06, 9.67, 6.61]], "O": [[3.67, 0.23, 4.01], [6.93, 8.73, 5.53], [0.62, 8.33, 9.01], [4.83, 5.7, 0.88], [0.81, 4.03, 3.19], [2.91, 8.66, 2.4], [10.45, 7.03, 6.44], [10.11, 9.64, 1.26], [5.49, 5.4, 8.61], [8.17, 3.17, 3.99], [10.02, 4.81, 0.64], [3.59, 7.82, 0.02], [5.07, 6.12, 6.05], [4.38, 8.46, 5.32], [3.4, 4.7, 9.75], [5.25, 8.66, 1.69], [2.27, 5.12, 6.03], [5.01, 3.24, 0.19], [10.28, 9.12, 3.66], [2.67, 5.74, 2.1], [10.09, 4.62, 5.33], [6.27, 7.26, 9.83], [8.58, 5.39, 7.76], [5.71, 1.72, 3.98], [6.8, 3.42, 8.59], [6.86, 2.6, 1.74], [10.21, 0.26, 9.72], [8.31, 0.39, 4.8], [0.59, 7.23, 1.2], [9.56, 2.97, 8.97], [0.37, 5.04, 8.61], [8.68, 2.62, 6.71], [3.86, 0.44, 6.82], [8.53, 8.38, 7.84], [8.75, 6.63, 9.99], [1.71, 2.74, 9.21], [2.74, 6.27, 8.16], [0.23, 2.01, 4.5], [9.7, 5.93, 2.81], [5.43, 10.06, 10.43], [8.11, 9.62, 10.41], [0.93, 3.23, 6.84], [9.44, 1.11, 2.64], [7.79, 7.61, 1.56], [4.35, 0.7, 1.58], [4.57, 3.73, 2.58], [2.56, 2.45, 1.87], [3.01, 0.11, 9.77], [2.82, 2.75, 4.52], [7.44, 0.41, 7.62], [7.6, 6.12, 4.94], [1.36, 10.2, 5.14], [3.63, 3.23, 7.65], [1.53, 4.29, 0.59], [4.47, 7.91, 8.07], [1.48, 0.28, 7.88], [1.77, 9.74, 0.63], [2.18, 8.32, 6.37], [7.3, 4.82, 0.11], [7.42, 5.14, 2.52], [7.79, 1.45, 10.21], [1.21, 7.38, 3.83], [5.18, 6.68, 3.37], [4.88, 1.65, 9.13], [10.58, 2.09, 0.73], [7.28, 0.21, 1.75], [9.94, 9.76, 6.07], [1.08, 0.34, 2.83]], "Ti": [[0.22, 3.49, 10.13], [0.69, 5.46, 1.88], [2.16, 4.49, 7.96], [3.36, 4.29, 1.04], [4.21, 6.68, 9.48], [1.41, 3.83, 5.09], [3.93, 1.99, 3.29], [8.64, 5.01, 4.06], [8.55, 5.99, 1.17], [4.09, 7.12, 2.01], [3.66, 7.11, 6.71], [6.0, 7.13, 4.93], [7.94, 2.02, 8.44], [6.1, 4.28, 1.62], [7.27, 5.57, 9.17], [4.91, 3.61, 9.01], [3.8, 9.78, 0.82]]}}, "density": {"method": "The volume that VASP's r²SCAN+rVV10 gave after the learned potential's quench.", "known_error": "It was 4% from the measured density (root mean square) in 45 oxide glasses and dense films.", "g_per_cm3": 4.56}, "thermal_conductivity": {"method": "Calculated by the harmonic theory of Allen and Feldman, in r²SCAN+rVV10 without spin, by our plane-wave PAW DFT code. That relaxed the cell's atoms again at its volume, to 0.003 eV/Å, and found its force constants by perturbation theory, at 500 eV and Γ. They were interpolated to 4×4×4 wavevectors, with the long-ranged forces of the Born charges. A mode's diffusivity sums its couplings to the others by the heat flux, and we gave that sum's delta function a Gaussian's standard deviation of 1.2 meV, which is four spacings of the lower half of the modes. The modes have Bose–Einstein statistics, and the structure is frozen at every temperature. Anharmonicity, the long free paths of sound waves, any electrons' heat and a film's interfaces are left out.", "known_error": "It usually reads low, and it failed its check on films. For about 55 bulk oxide glasses at room temperature, it gave a median 0.8 of the measured value, and 0.65 to 1.1 for eight in ten. About a quarter of those were measured as diffusivities, which we multiplied by our own heat capacities. For 19 oxide and nitride films the median was 0.8 too, but that range was 0.5 to 1.6, and it predicted the changes between one laboratory's films no better than assuming none. In–Zn and In–Ga–Zn oxides read 0.45 to 0.75, and no oxide of Hf or Zr could be checked. Other temperatures are nearly unchecked, and the cold values can be much lower still, as Si₃N₄'s was at 100 K.", "at_300_k_w_per_m_k": 0.933, "along_x_y_and_z_at_300_k_w_per_m_k": [1.07, 0.903, 0.826], "by_temperature_w_per_m_k": {"100 K": 0.416, "150 K": 0.61, "200 K": 0.754, "250 K": 0.858, "300 K": 0.933, "400 K": 1.03, "500 K": 1.08, "600 K": 1.11}}, "dielectric_response": {"method": "Perturbation theory in r²SCAN+rVV10 by our DFT code, on a shifted 2×2×2 mesh, with the ions' part from the harmonic modes at Γ. One soft mode can dominate that part in a cell.", "known_error": "These weren't themselves checked against measurements. In 356 oxide cells both constants were a median 2% above those of a method in VASP, whose static constant erred by about 25% against measured oxides. That one was 1.6 to 1.8 times too high for five of nine films with much La or Zr, and only 0.4 to 0.6 of the four highest measured constants, those of Nb₂O₅, SrTa₂O₆, LaLuO₃ and a bismuth borate.", "electronic_dielectric_constant": 5.2, "static_dielectric_constant": 26.3, "mean_born_charges_e": {"Hf": 5.69, "Nb": 6.05, "O": -2.57, "Ti": 5.36}}, "run_times": ["r²SCAN+rVV10 relaxation, perturbation theory with a field and Allen–Feldman sums in our DFT code (99 atoms): 513 s on 16 vCPUs (AMD EPYC)."]}